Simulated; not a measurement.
{"formula": "TlPmGeS4", "space_group": "P2_1/m", "property": "refractive index and optical absorption", "method": {"name": "r²SCAN+rVV10 by independent particles, moved to HSE06's gap, without excitons, local fields, phonons or spin–orbit coupling", "program": "our DFT code", "known_error": "We have no test with 4f electrons held in the core, and in our tests on 54 other crystals with direct gaps over 1.2 eV, it missed the refractive index measured below the gap by 3% on average."}, "notes": ["If p, d or f levels of Tl form a band edge, spin–orbit coupling mixes them, which can brighten a weak or forbidden transition, though not one that parity forbids, and can shrink the spread between polarisations. The 4f electrons of Pm are held in the core, so every transition from or to them is missing, and the real crystal can absorb light below these onsets.", "The onsets share the error of HSE06's gap. In our tests on six semiconductors with 4f electrons in the core, HSE06's gap was narrower than the measured one, mostly an edge of absorption, by 0.35 eV on average and by up to 0.6.", "Coordinates of k are in the reciprocal axes of the conventional cell.", "The remaining notes are on the crystal's structure and ground state.", "Pm is calculated as trivalent, with its 4f electrons held in the core, so their moment and levels are left out. Its PAW file is pslibrary's, regenerated with an added f projector that was set by agreement with VASP.", "The gap in r²SCAN+rVV10 is usually too narrow, but the 4f levels that are left out, above all Pr's and Tb's, can really lie inside a wide gap, and make the real one narrower still.", "The ground state's values with spin–orbit coupling are our DFT code's without it, plus the changes that VASP finds in r²SCAN, since our DFT code can't add it with our PAW files that hold 4f electrons in the core."], "caution": "Some of these results are doubtful; see the notes after them.", "values": {"refractive_index_at_long_wavelengths": 2.46, "electronic_permittivity": 6.07, "refractive_index_at_589_nm": 2.6, "refractive_index_at_589_nm_by_polarisation": {"along b": 2.56, "at 38° from a": 2.57, "at 20° from c": 2.66}, "birefringence_at_long_wavelengths": 0.093, "birefringence_at_589_nm": 0.1, "abbe_number": 14, "onset_of_direct_absorption_at_1_per_μm_eV": 3.34, "onset_above_band_gap_eV": 0.5, "onset_of_direct_absorption_at_10_per_μm_eV": 3.92, "direct_absorption_at_589_nm_per_μm": 0, "efficiency_of_an_ideal_solar_cell_0.5_μm_thick_by_direct_absorption_percent": 2.4}, "structure": {"cell": {"a": 6.539, "b": 6.583, "c": 8.583, "beta": 107.87}, "sites": [["Tl", "2e", 0.2387, 0.25, 0.4341], ["Pm", "2e", 0.267, 0.25, 0.944], ["Ge", "2e", 0.7174, 0.25, 0.8146], ["S", "2e", 0.9168, 0.25, 0.0756], ["S", "2e", 0.9146, 0.25, 0.6505], ["S", "4f", 0.5076, 0.0088, 0.2213]], "relaxed_in": "r²SCAN+rVV10", "starting_structure": "a calculated one from the Alexandria database"}, "ground_state": {"method": "r²SCAN+rVV10", "program": "our DFT code", "energy_above_hull_meV_per_atom": 0, "magnetic_order_without_4f_moments": "none"}, "notes_on_the_results": {"notes": ["Every transition is moved up by 0.62 eV, which makes the least direct gap 2.98 eV, as in HSE06. The band gap in HSE06 is 2.85 eV, and without phonons nothing is absorbed between the two.", "The transition across r²SCAN+rVV10's least direct gap, at a point near k = (0.1, 0, −0.19), is weak: its Kane energy 2|p|²/m is 0.04 eV, as a mean over polarisations. The first transition at that point whose mean Kane energy is 1 eV or more lies 1.48 eV higher.", "Direct absorption that is under 1 per μm, but can still matter in a thick piece, begins at the least direct gap of 2.98 eV.", "Some polarisation reaches 1 per μm at 3.16 eV, and at 3.52 eV all of them do, a spread of 0.36 eV. The first polarisation lies at 51° from a and the last at 32° from c, 89° apart.", "Up to 10 eV, the mean ε₂, smoothed by 0.1 eV, has a peak of 12 at 5.5 eV.", "Sunlight (AM1.5G) offers 2.7 mA/cm² above the band gap of 2.85 eV, of which a film 500 nm thick on a mirror, with no reflection at its front, absorbs 1.0 by direct transitions. With only the radiative loss of a perfect absorber with that gap, a film's efficiency would be 2.4%.", "Spin–orbit coupling, which is left out, narrows the least direct gap by an estimated 0.06 eV, and may move the onsets by as much."]}, "run_times": {"this_property": ["Our DFT code, HSE06 single point with band energies (14 atoms, 24 k-points, bands at 6 k-points): 2.8 min on 16 vCPUs (Intel Xeon).", "Our DFT code, r²SCAN+rVV10 single point with independent-particle optics (14 atoms, 54 k-points, 137 bands, k·p interpolation between the k-points): 2.1 min on 4 vCPUs (Intel Xeon).", "Our DFT code, r²SCAN+rVV10 single point with independent-particle optics (14 atoms, 54 k-points, 1 k-point for the optics, 35 empty bands): 54 s on 4 vCPUs (Intel Xeon).", "Together these used 56 vCPU-minutes."]}}